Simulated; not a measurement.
{"material": "amorphous Zn₄₆In₃₈Hf₁₆ oxide", "family": "amorphous oxide semiconductors", "design": {"base": "Zn", "second": "In", "second_percent": 38, "third": "Hf", "third_percent": 16, "fourth": null, "fourth_percent": 0}, "nominal_atomic_percent": {"Hf": 6.81, "In": 16.17, "O": 57.45, "Zn": 19.57}, "method": "One cell of this glass, which learned potentials quenched from the melt and DFT then relaxed. One cell's values scatter about the glass's. Springs kept the hot anions from pairing. So fast a quench leaves more disorder than a real glass has, and the composition may really crystallise or unmix. VASP then calculated the cells in r²SCAN+rVV10 at one k-point, without spin. A cell counts as relaxed if no force is over 0.15 eV/Å. A learned potential proposes how the ions follow a strain or a field, and directions in which it slides are pinned. That can leave one cell's modulus a fifth too high. The moduli are Voigt's averages, an upper bound. Neighbours are counted within 1.32 times the cation's usual distance to its three nearest anions, and their means are over the cations. The mean bond length averages each kind of bond's median. The formation energy is from the elements' crystals and molecules, whose runs had their own cutoff and k-meshes, with no correction. The electrons' responses are plain r²SCAN's. ε∞ is from our DFT code, by perturbation theory on a 3×3×3 mesh, with the cells as VASP had relaxed them. The ions' part of κ is VASP's, with Born charges from a finite field at one k-point. The spectrum is VASP's, of independent electrons on a 3×3×3 mesh, with the empty bands raised by HSE06's shift. Tauc's line is fitted where α is 30,000 to 200,000 per cm, and no gap is given where it ends well below the cells' lowest transitions. The index is at 633 nm, from our DFT code's ε∞, with that spectrum's dispersion.", "check_against_measurements": {"summary": "Against measurements on dense films and bulk glasses of oxides and oxynitrides, this method's mean error, and its root-mean-square error in a change, were: density 1% low and 5% (45 cases); Young's modulus 18% low and 21% (29 cases); index 1% high and 3% (34 cases); dielectric constant κ 3% low and 37% (76 cases); Tauc gap 13% low and 23% (31 cases, and 1 with no value). Over amorphous materials of all sorts, they were 1% high and 2% for 50 bond lengths, and 1% high and 13% for 53 coordination numbers. No formation energy or thermal conductivity was compared. Those cases had ε∞ from VASP's finite field at one k-point, so the index and κ with our DFT code's ε∞ haven't been compared with measurements.", "properties": {"density": {"bar": "met", "least_change_taken_as_resolved": "12%"}, "Young's modulus": {"bar": "missed, with an error in a change of 21% (23% among films), against a bar of 11% and 64% for predicting no change", "least_change_taken_as_resolved": "26%"}, "refractive index": {"bar": "missed, with an error in a change of 4.1% among films, against a bar of 3.5% and 19% for predicting no change", "least_change_taken_as_resolved": "7%"}, "dielectric constant κ": {"bar": "missed, with an error in a change of 37% (45% among films), against a bar of 15% and 90% for predicting no change", "least_change_taken_as_resolved": "57%"}, "mean bond length": {"bar": "missed, with an error in a change of 2.7% among films, against a bar of 2% and 22% for predicting no change", "least_change_taken_as_resolved": "4%"}, "mean coordination number": {"bar": "missed, with an error in a change of 13% (15% among films), against a bar of 10% and 69% for predicting no change", "least_change_taken_as_resolved": "17%"}}}, "atoms_in_the_cell": {"Hf": 6, "In": 16, "O": 55, "Zn": 19}, "density_g_per_cm3": 6.98, "youngs_modulus_gpa": 107.621, "mean_coordination": 5.146, "mean_bond_length_angstrom": 2.077, "formation_energy_ev_per_atom": -2.048, "static_dielectric_constant": 16.705, "refractive_index": 2.146, "bulk_modulus_gpa": 121.749, "shear_modulus_gpa": 39.781, "electronic_dielectric_constant": 4.392, "hse06_gap_between_levels_at_gamma_ev": 2.632, "failures": [], "structure_from_the_learned_potential": {"cubic_cell_side_angstrom": 10.649, "positions_angstrom": {"Hf": [[7.807, 2.242, 8.944], [5.793, 2.51, 5.696], [7.389, 7.824, 4.087], [3.586, 4.914, 5.675], [2.4, 5.628, 8.692], [9.89, 7.233, 8.674]], "In": [[7.323, 6.644, 0.95], [9.475, 5.189, 3.285], [10.586, 8.431, 3.53], [8.466, 10.107, 6.59], [2.233, 9.22, 8.457], [8.4, 4.694, 6.368], [3.851, 7.704, 2.824], [0.873, 6.682, 5.864], [5.545, 4.539, 8.767], [0.076, 2.053, 7.613], [7.192, 2.984, 1.473], [7.987, 10.537, 2.036], [5.969, 7.234, 7.367], [2.341, 1.979, 10.161], [10.198, 4.393, 10.372], [4.763, 0.066, 2.337]], "O": [[7.83, 4.858, 2.049], [3.602, 1.623, 1.259], [6.47, 0.423, 6.331], [4.361, 9.01, 1.203], [1.39, 0.448, 8.655], [7.955, 5.939, 4.668], [1.179, 7.584, 7.723], [6.677, 9.677, 3.351], [6.675, 0.551, 9.214], [2.969, 6.173, 1.631], [3.943, 1.212, 8.991], [0.093, 8.73, 9.985], [1.534, 1.75, 6.166], [5.647, 6.204, 10.431], [9.221, 0.715, 8.535], [1.022, 1.278, 3.408], [7.554, 3.167, 5.1], [6.367, 1.006, 1.308], [4.982, 1.522, 4.043], [9.144, 3.387, 7.843], [8.675, 1.849, 2.626], [9.811, 6.169, 6.983], [0.519, 6.373, 3.843], [7.716, 8.824, 0.568], [8.93, 8.828, 4.925], [8.927, 7.306, 2.475], [1.065, 3.344, 9.171], [2.707, 4.016, 3.936], [0.82, 6.042, 9.9], [5.621, 8.729, 8.718], [3.944, 3.029, 6.473], [7.093, 5.62, 7.789], [2.995, 7.58, 9.582], [5.29, 3.949, 2.134], [8.936, 6.241, 10.185], [9.945, 9.882, 2.111], [3.961, 9.519, 3.941], [5.952, 6.937, 2.773], [3.16, 6.849, 4.91], [3.586, 4.384, 9.756], [1.852, 5.029, 6.842], [8.491, 8.597, 8.055], [6.308, 3.181, 10.186], [5.406, 4.521, 5.051], [0.727, 1.1, 0.594], [3.553, 9.959, 6.956], [10.167, 3.797, 4.732], [1.656, 8.609, 2.126], [8.864, 2.82, 10.625], [9.698, 0.905, 5.825], [1.101, 8.991, 5.209], [0.198, 4.209, 1.797], [4.257, 5.894, 7.511], [6.132, 8.187, 5.602], [6.408, 2.928, 7.614]], "Zn": [[3.028, 8.789, 5.465], [6.299, 5.082, 3.48], [3.109, 1.416, 7.201], [5.261, 10.552, 7.947], [10.486, 0.041, 9.853], [9.623, 8.343, 0.861], [9.04, 2.152, 4.518], [4.389, 5.041, 0.829], [3.938, 2.793, 2.903], [0.775, 0.244, 5.095], [1.714, 5.174, 2.684], [5.542, 10.068, 4.978], [1.791, 7.489, 0.514], [1.25, 2.913, 4.617], [10.5, 2.214, 1.97], [4.786, 7.999, 10.324], [5.246, 1.499, 10.385], [7.373, 9.432, 9.46], [1.315, 10.53, 2.017]]}}, "structure_relaxed_by_dft": {"cubic_cell_side_angstrom": 10.617, "positions_angstrom": {"Hf": [[7.81, 2.231, 8.926], [5.781, 2.496, 5.697], [7.346, 7.822, 4.078], [3.557, 4.88, 5.664], [2.352, 5.53, 8.682], [9.854, 7.228, 8.633]], "In": [[7.284, 6.632, 0.955], [9.441, 5.184, 3.279], [10.552, 8.423, 3.506], [8.442, 10.102, 6.571], [2.213, 9.175, 8.449], [8.339, 4.69, 6.356], [3.833, 7.672, 2.816], [0.862, 6.638, 5.837], [5.533, 4.521, 8.765], [0.101, 2.094, 7.568], [7.171, 2.973, 1.495], [7.976, 10.498, 2.02], [5.877, 7.196, 7.32], [2.384, 2.048, 10.119], [10.138, 4.402, 10.348], [4.755, 0.054, 2.325]], "O": [[7.814, 4.851, 2.035], [3.59, 1.61, 1.269], [6.449, 0.441, 6.322], [4.343, 8.977, 1.188], [1.415, 0.47, 8.594], [7.923, 5.94, 4.658], [1.167, 7.549, 7.69], [6.646, 9.66, 3.335], [6.691, 0.537, 9.178], [2.97, 6.144, 1.622], [3.955, 1.194, 8.969], [0.125, 8.724, 9.933], [1.536, 1.764, 6.118], [5.622, 6.151, 10.403], [9.227, 0.738, 8.491], [1.042, 1.272, 3.375], [7.519, 3.174, 5.042], [6.358, 0.995, 1.308], [4.964, 1.497, 4.054], [9.127, 3.407, 7.839], [8.656, 1.837, 2.618], [9.768, 6.145, 6.963], [0.516, 6.363, 3.815], [7.687, 8.787, 0.574], [8.897, 8.832, 4.897], [8.897, 7.303, 2.472], [1.09, 3.416, 9.124], [2.708, 4.007, 3.924], [0.797, 6.043, 9.886], [5.59, 8.69, 8.687], [3.936, 2.995, 6.472], [7.054, 5.628, 7.776], [2.971, 7.517, 9.546], [5.291, 3.917, 2.174], [8.893, 6.252, 10.161], [9.934, 9.865, 2.059], [3.93, 9.488, 3.917], [5.925, 6.916, 2.769], [3.158, 6.818, 4.904], [3.56, 4.287, 9.768], [1.817, 4.977, 6.814], [8.483, 8.594, 8.021], [6.317, 3.167, 10.169], [5.411, 4.544, 5.122], [0.776, 1.131, 0.561], [3.538, 9.908, 6.938], [10.134, 3.807, 4.735], [1.66, 8.574, 2.123], [8.866, 2.784, 0.0], [9.674, 0.922, 5.804], [1.079, 8.965, 5.198], [0.198, 4.198, 1.79], [4.198, 5.837, 7.527], [6.082, 8.184, 5.583], [6.421, 2.931, 7.596]], "Zn": [[3.008, 8.754, 5.449], [6.293, 5.054, 3.513], [3.093, 1.362, 7.164], [5.246, 10.516, 7.935], [10.475, 0.069, 9.817], [9.604, 8.305, 0.831], [9.016, 2.15, 4.497], [4.38, 4.991, 0.859], [3.91, 2.764, 2.909], [0.778, 0.25, 5.073], [1.706, 5.164, 2.668], [5.491, 10.069, 4.971], [1.775, 7.462, 0.512], [1.233, 2.908, 4.568], [10.467, 2.199, 1.933], [4.753, 7.944, 10.286], [5.255, 1.47, 10.355], [7.34, 9.37, 9.433], [1.344, 10.504, 1.976]]}}, "run_times": ["r²SCAN response to a field in our DFT code, 3 runs (96 to 101 atoms): 28 to 39 s each on one H100."]}